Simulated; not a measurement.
{"formula": "K2N2Se", "space_group": "C2/c", "property": "effective masses", "method": {"name": "r²SCAN+rVV10 without spin–orbit coupling or phonons, as the bare bands' conductivity masses, averaged over each edge's carriers at 300 K", "program": "The DFT code and BoltzTraP2 26.3.1", "known_error": "In our tests against HSE06 with spin–orbit coupling, r²SCAN's mean masses were 8% off for the electrons of 12 semiconductors and 13% off for the holes of nine, which were mostly too light."}, "notes": ["A carrier's mass is the harmonic mean over directions.", "The distance to the next band is the least at one k-point, among the states within 0.1 eV of the edge.", "Coordinates of k are in the reciprocal axes of the conventional cell.", "The remaining notes are on the crystal's structure and ground state.", "The gap in r²SCAN+rVV10 is typically 20 to 30% too narrow, by our tests."], "structure": {"cell": {"a": 9.508, "b": 5.525, "c": 9.506, "beta": 109.75}, "sites": [["K", "8f", 0.1244, 0.2456, 0.1256], ["N", "8f", 0.2297, 0.3317, 0.5207], ["Se", "4e", 0, 0.748, 0.25]], "relaxed_in": "r²SCAN+rVV10", "starting_structure": "a calculated one from the Alexandria database"}, "values": {"electron_mass_mₑ": 1.4, "electron_masses_by_direction_mₑ": {"at 10° from [10−1]": 1.2, "along b": 1.6, "at 10° from [101]": 1.6}, "electron_density_of_states_mass_mₑ": 2.0, "effective_density_of_conduction_states_at_300_K_per_cm3": 7.2e+19, "conduction_bottom_at": "Γ", "distance_to_the_next_conduction_band_eV": 0.0, "hole_mass_mₑ": 2.9, "hole_masses_by_direction_mₑ": {"at 7° from [101]": 2.8, "at 7° from [10−1]": 3.0, "along b": 3.0}, "hole_density_of_states_mass_mₑ": 9.3, "effective_density_of_valence_states_at_300_K_per_cm3": 7.1e+20, "valence_top_at": "zone-boundary point k = (1, 0, 0)", "distance_to_the_next_valence_band_eV": 0.0}, "ground_state": {"method": "r²SCAN+rVV10", "program": "dft", "energy_above_hull_meV_per_atom": 0, "magnetic_order": "none"}, "run_times": {"this_property": ["r²SCAN+rVV10 single point with band energies, 5 runs (10 atoms, 48 k-points): from 5 s (bands at 78 k-points) to 23 s (bands at 320 k-points) on 16 vCPUs, summing to 77 s.", "BoltzTraP2, band interpolation and Boltzmann transport (10 atoms, 10 bands, 605 irreducible k-points): 12 s on 4 vCPUs (AMD EPYC).", "Together these used 21 vCPU-minutes."]}}